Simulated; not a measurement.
{"formula": "Ra3Sc2S6", "space_group": "I4/mmm", "property": "refractive index and optical absorption", "method": {"name": "r²SCAN+rVV10 by independent particles, moved to HSE06's gap, without excitons, local fields, phonons or spin–orbit coupling", "program": "dft", "known_error": "In our tests on 54 crystals with direct gaps over 1.2 eV, it missed the refractive index measured below the gap by 3% on average, while Abbe numbers were about a quarter too high, and absorption near the edge was often only half the measured."}, "notes": ["The onsets share the error of HSE06's gap. In our tests on 150 semiconductors to which it gave 1 to 4 eV, HSE06 missed the measured gap by 0.3 eV on average, and was up to about 1 eV too narrow in ionic ones.", "Coordinates of k are in the reciprocal axes of the conventional cell.", "The remaining notes are on the crystal's structure and ground state.", "Nearly all the compounds of Ra from which the hull is built are copies of like elements' compounds, so a missing competing phase is likelier than usual.", "The gap in r²SCAN+rVV10 is typically 20 to 30% too narrow, by our tests."], "values": {"refractive_index_at_long_wavelengths": 2.28, "electronic_permittivity": 5.18, "refractive_index_at_589_nm": 2.42, "refractive_index_at_589_nm_by_polarisation": {"across c": 2.45, "along c": 2.35}, "birefringence_at_long_wavelengths": 0.056, "birefringence_at_589_nm": 0.101, "abbe_number": null, "onset_of_direct_absorption_at_1_per_μm_eV": 2.91, "onset_above_band_gap_eV": 0.92, "onset_of_direct_absorption_at_10_per_μm_eV": 3.28, "direct_absorption_at_589_nm_per_μm": 0, "efficiency_of_an_ideal_solar_cell_0.5_μm_thick_by_direct_absorption_percent": 4.6}, "structure": {"cell": {"a": 4.971, "c": 25.542}, "sites": [["Ra", "2a", 0, 0, 0], ["Ra", "4e", 0, 0, 0.1767], ["Sc", "4e", 0, 0, 0.3968], ["S", "4e", 0, 0, 0.303], ["S", "8g", 0, 0.5, 0.0837]], "relaxed_in": "r²SCAN+rVV10", "starting_structure": "a guess, made by putting other elements into another crystal's structure, with its cell estimated from like compounds, by learned potentials and a fit to DFT's volumes"}, "ground_state": {"method": "r²SCAN+rVV10", "program": "dft", "energy_above_hull_meV_per_atom": 0, "magnetic_order": "none"}, "notes_on_the_results": {"notes": ["Every transition is moved up by 0.66 eV, which makes the least direct gap 1.99 eV, as in HSE06. That is also its band gap.", "The transition across r²SCAN+rVV10's least direct gap, at the zone-boundary point k = (0.5, 0.5, 0), is forbidden or nearly so: its Kane energy 2|p|²/m is under 0.01 eV. The first transition at that point whose mean Kane energy is 1 eV or more lies 2.64 eV higher.", "Direct absorption that is under 1 per μm, but can still matter in a thick piece, begins at the least direct gap of 1.99 eV.", "Some polarisation reaches 1 per μm at 2.90 eV, and at 3.16 eV all of them do, a spread of 0.26 eV. By axis, it is first reached at 2.90 eV across c and 3.16 eV along c.", "Up to 9 eV, the mean ε₂, smoothed by 0.1 eV, has peaks of 6.3 at 4.8 eV, 5.7 at 6.4 eV and 7.2 at 7.6 eV.", "The mean index rises by 0.1363 from 656 to 486 nm, for an Abbe number of 10.4, which doesn't count, since the crystal absorbs at or near those wavelengths.", "Sunlight (AM1.5G) offers 14.9 mA/cm² above the band gap of 1.99 eV, of which a film 500 nm thick on a mirror, with no reflection at its front, absorbs 3.1. With only the radiative loss of a perfect absorber with that gap, a film's efficiency would be 4.6%."]}, "run_times": {"this_property": ["HSE06 single point with band energies (11 atoms, 64 k-points, bands at 1 k-point): 21 s on 32 vCPUs (Intel Xeon).", "r²SCAN+rVV10 single point with independent-particle optics, 2 runs (11 atoms, 64 k-points): 41 s (1 k-point for the optics, 43 empty bands) and 6.0 min (82 empty bands, k·p interpolation between the k-points) on 4 vCPUs (Intel Xeon).", "Together these used 38 vCPU-minutes."]}}